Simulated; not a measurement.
{"formula": "B2SeS2", "space_group": "I4_1md", "property": "Pockels effect", "method": {"name": "r²SCAN perturbation theory for χ⁽²⁾, the Raman tensors, the Born charges and the vibrations at Γ, in a clamped cell at 0 K and at low optical frequency", "program": "The DFT code, with our own scripts for combining those by Veithen, Gonze and Ghosez's formula", "known_error": "In our tests on ten bulk crystals with gaps over 1.5 eV in r²SCAN, a main entry was typically 16% from the measured one and 0.6 to 1.3 times it, but three or four times off against films of AlN and GaN, and other entries were rougher."}, "notes": ["r is in Voigt's notation, with x, y and z along a, b and c. Symmetry gives the entries that aren't listed, and all change sign in the inverted crystal.", "Each largest value is over all polarisations of the light and directions of the field. The field's sense, which isn't given, is the one that makes r positive, and its parts' signs follow that.", "A field E changes the refractive index n by −n³rE/2.", "The remaining notes are on the crystal's structure and ground state.", "The gap in r²SCAN is typically 20 to 30% too narrow, by our tests."], "values": {"largest_r_pm_per_V": 0.61, "largest_n3r_pm_per_V": 9.34, "largest_n3r_over_the_permittivity_along_the_field_pm_per_V": 1.38, "of_the_largest_r": {"light_polarised": "at θ = 52° from z, at any φ", "field": "at θ = 45° from z and at the light's φ", "electrons_part_pm_per_V": 0.4, "ions_part_pm_per_V": 0.21, "clamped_permittivity_along_the_field": 6.93, "vibrations_that_give_most": [{"frequency_cm-1": 574, "part_pm_per_V": 0.11, "kinetic_energy": "82% on B and 16% on S"}, {"frequency_cm-1": 260, "part_pm_per_V": 0.04, "kinetic_energy": "49% on Se and 44% on S"}, {"frequency_cm-1": 596, "part_pm_per_V": -0.03, "kinetic_energy": "81% on B and 17% on S"}]}, "of_the_largest_n3r_over_the_permittivity": {"light_polarised": "at θ = 59° from z, at any φ", "field": "at θ = 32° from z and at the light's φ", "refractive_index": 2.488, "r_pm_per_V": 0.6, "electrons_part_pm_per_V": 0.37, "ions_part_pm_per_V": 0.23, "clamped_permittivity_along_the_field": 6.69, "vibrations_that_give_most": [{"frequency_cm-1": 574, "part_pm_per_V": 0.07, "kinetic_energy": "82% on B and 16% on S"}, {"frequency_cm-1": 640, "part_pm_per_V": 0.07, "kinetic_energy": "84% on B and 16% on S"}]}, "r_pm_per_V": {"r13": -0.52, "r51": -0.44, "r33": -0.3}, "electrons_parts_pm_per_V": {"r13": -0.24, "r51": -0.26, "r33": -0.44}, "ions_parts_pm_per_V": {"r13": -0.28, "r51": -0.19, "r33": 0.14}, "refractive_indices_for_light_polarised": {"across c": 2.514, "along c": 2.422}}, "structure": {"cell": {"a": 6.008, "c": 8.811}, "sites": [["B", "8b", 0, 0.2235, 0], ["Se", "4a", 0, 0, 0.6168], ["S", "8b", 0, 0.2641, 0.2163]], "relaxed_in": "r²SCAN", "starting_structure": "a calculated one from the Alexandria database"}, "ground_state": {"method": "r²SCAN", "program": "dft", "energy_above_hull_meV_per_atom": 59, "magnetic_order": "none"}, "notes_on_the_results": {"notes": ["The electrons' response keeps r²SCAN's own gap, which is about 2.4 eV on its k-mesh, though a mesh can miss the band edges. The cell is clamped, as above its acoustic resonances, so the part that a piezoelectric strain adds is left out.", "The product n³r is largest for about the same light and field as r."]}, "run_times": {"this_property": ["r²SCAN DFPT Raman tensors and χ⁽²⁾ with their ground state (10 atoms, 4×4×4 k-mesh, 6×6×6 k-mesh for the density and further k-points of its own for the field's response): 38 s on 16 vCPUs (AMD EPYC).", "r²SCAN DFPT Γ-point phonons, permittivity and Born charges with their ground state (10 atoms, 5×5×5 k-mesh, further k-points of its own for the field's response): 23 s on 16 vCPUs (AMD EPYC).", "Together these used 16 vCPU-minutes."]}}